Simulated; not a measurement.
{"material": "amorphous B₄₅Si₃₂N₂₃ at 2.459 g/cm³", "nominal_atomic_percent": {"B": 45.0, "N": 23.0, "Si": 32.0}, "how_its_cells_were_made": "Learned potentials (NEPs) cooled 6 melts of about 100 atoms (starting temperature 3000 to 3400 K) at 6.6 to 29 K/ps, at the stated density. Of several coolings of each, the amorphous one of lowest energy was annealed by the learned potential PET-MAD. The amorphous ones were 6 from NEP89. VASP, in r²SCAN+rVV10 without spin, then relaxed each glass's atoms at 0 K. Springs hindered gas molecules from forming while it was hot. The density is an input. So fast a quench leaves far more dangling bonds than a real film has, and the composition may really crystallise or unmix.", "caution": "Some of these results are doubtful; see the notes after them.", "cell": "Number 3 of 6. One cell's values scatter about the glass's.", "atoms_in_the_cell": {"B": 45, "N": 23, "Si": 32}, "structure": {"method": "A learned potential's quench, last relaxed in r²SCAN+rVV10 by our DFT code.", "cubic_cell_side_angstrom": 10.486, "positions_angstrom": {"B": [[6.28, 2.52, 1.37], [2.11, 7.59, 7.94], [7.9, 3.16, 1.32], [8.3, 2.48, 9.96], [6.88, 2.05, 9.14], [4.5, 7.09, 8.0], [1.25, 7.21, 5.79], [10.44, 6.38, 7.71], [6.6, 4.1, 0.65], [3.2, 7.86, 10.07], [3.47, 2.07, 2.86], [5.78, 0.6, 9.35], [5.71, 0.56, 4.07], [3.17, 0.33, 2.73], [1.78, 7.41, 1.59], [4.25, 1.19, 1.68], [0.36, 6.92, 3.61], [4.13, 10.4, 6.91], [4.98, 0.01, 2.6], [4.53, 0.99, 5.3], [6.08, 5.29, 7.61], [9.6, 1.62, 9.37], [1.74, 10.2, 2.12], [5.68, 2.99, 10.13], [0.66, 0.87, 6.74], [8.38, 5.05, 7.41], [2.33, 0.41, 9.61], [6.82, 1.4, 0.17], [7.14, 3.74, 9.33], [9.84, 7.04, 1.38], [0.76, 7.13, 9.88], [4.87, 1.39, 7.02], [5.81, 2.28, 4.44], [6.41, 1.43, 7.66], [7.5, 7.69, 0.86], [4.97, 6.34, 5.68], [5.5, 5.85, 3.31], [3.05, 1.13, 4.32], [5.43, 1.85, 2.72], [9.52, 6.07, 5.47], [4.04, 3.17, 9.74], [5.6, 10.39, 7.84], [4.08, 10.19, 4.09], [8.25, 4.14, 0.09], [6.01, 6.42, 9.88]], "N": [[7.31, 6.96, 10.12], [6.9, 5.59, 3.7], [7.04, 2.95, 5.0], [7.19, 4.48, 8.05], [3.7, 8.84, 4.51], [3.37, 7.68, 8.71], [1.81, 7.82, 0.16], [3.06, 7.36, 2.18], [9.31, 5.71, 8.24], [6.9, 8.32, 3.65], [5.82, 5.32, 6.2], [0.98, 6.95, 8.52], [8.5, 5.19, 5.97], [10.03, 6.8, 0.01], [8.49, 7.23, 1.81], [9.5, 6.66, 4.16], [0.1, 6.51, 6.31], [4.53, 6.31, 4.26], [4.59, 7.35, 6.61], [5.41, 6.14, 8.6], [0.52, 7.1, 2.2], [1.55, 7.03, 4.4], [2.07, 8.03, 6.62]], "Si": [[9.65, 10.06, 10.01], [7.77, 10.24, 0.89], [2.39, 0.68, 7.71], [7.73, 2.04, 6.32], [3.18, 7.37, 3.85], [6.14, 8.85, 2.13], [9.65, 10.35, 7.71], [3.19, 4.58, 0.57], [8.71, 0.23, 3.03], [2.05, 3.75, 9.32], [9.0, 2.5, 2.79], [7.97, 6.95, 3.41], [4.45, 7.63, 1.13], [0.45, 3.21, 3.84], [4.03, 1.14, 10.23], [0.37, 10.08, 3.42], [0.56, 1.6, 1.91], [3.62, 8.72, 6.18], [2.89, 4.44, 6.1], [2.15, 3.39, 2.24], [3.95, 2.92, 4.65], [7.47, 10.16, 6.8], [7.23, 9.85, 4.51], [1.42, 3.05, 7.16], [5.23, 5.39, 1.28], [1.36, 9.72, 0.27], [3.83, 2.98, 7.73], [8.75, 5.87, 9.85], [7.06, 4.68, 5.15], [0.96, 1.83, 10.1], [1.14, 1.16, 4.88], [9.76, 2.3, 7.48]]}}, "density": {"method": "It's an input.", "g_per_cm3": 2.46}, "pressure": {"method": "The static pressure at that density, in r²SCAN+rVV10 by our DFT code.", "known_error": "It was within 1.5 GPa of VASP's in 19 films. It depends on the quench, and isn't a prediction of a deposited film's stress.", "gpa": 5.3}, "thermal_conductivity": {"method": "Calculated by the harmonic theory of Allen and Feldman, in r²SCAN+rVV10 without spin, by our plane-wave PAW DFT code. That relaxed the cell's atoms again at its volume, to 0.003 eV/Å, and found its force constants by perturbation theory, at 500 eV and the k-point (¼, ¼, ¼). They were interpolated to 4×4×4 wavevectors. The long-ranged forces of the Born charges are left out in this cell, where the filled and empty levels at that k-point, which may be a defect's, lie within 0.5 eV, and the levels there are smeared by 0.05 eV. A mode's diffusivity sums its couplings to the others by the heat flux, and we gave that sum's delta function a Gaussian's standard deviation of 1.7 meV, which is four spacings of the lower half of the modes. The modes have Bose–Einstein statistics, and the structure is frozen at every temperature. Anharmonicity, the long free paths of sound waves, any electrons' heat and a film's interfaces are left out.", "known_error": "It failed its check, and can read far too low. For 17 films of silicon nitride, silicon and carbon at room temperature, it gave a median 0.7 of the measured value, and 0.4 to 1.0 for eight in ten. It told them apart no better than one constant does. Hydrogenated silicon came out at a third of the measured value, and a bulk diamond-like carbon at under a tenth. Three carbon films read 0.8 to 1.5 at room temperature, and 0.4 to 0.9 at 100 K.", "cautions": ["Some of these results are doubtful; see the notes after them."], "at_300_k_w_per_m_k": 0.946, "along_x_y_and_z_at_300_k_w_per_m_k": [1.06, 0.525, 1.26], "by_temperature_w_per_m_k": {"100 K": 0.381, "150 K": 0.582, "200 K": 0.739, "250 K": 0.857, "300 K": 0.946, "400 K": 1.07, "500 K": 1.14, "600 K": 1.19}, "notes_on_the_results": {"cautions": ["In this cell, halving or doubling the Gaussian changes the value at 100 K by 11%."]}}, "notes_on_the_results": {"caution": ["Some or all of this glass's cells have partly unmixed, into domains about as wide as a cell. So the values can depend on the cell's size, and needn't be a uniform glass's."]}, "run_times": ["r²SCAN+rVV10 relaxation, perturbation theory and Allen–Feldman sums in our DFT code (100 atoms): 449 s on 16 vCPUs (AMD EPYC)."]}